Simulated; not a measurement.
{"formula": "CaZnGa3", "space_group": "I4mm", "property": "relaxed structure and formation energy", "method": {"name": "r²SCAN", "program": "dft", "known_error": "On alloys and other crystals with few anions or none in our tests, it missed measured formation enthalpies by 0.05 eV per atom and volumes by 1.5% on average. Its competing phases and elements may have used any of our builds. Put on one zero, their energies agreed within 0.13 meV per atom in nine of ten, but about one magnetic run in fifty ended in another state."}, "notes": ["A learned potential took the relaxation's first steps, and DFT finished it. No distortion of lower symmetry was looked for, except any that an order of spins or orbitals brings, so the crystal may be unstable against one.", "The hull is built from a list of measured and predicted phases of these elements, in the same method. Most of those were relaxed by a learned potential and then loosely by DFT, which in a few left the potential's cell as it was.", "The states at the Fermi level are averaged over about 0.1 eV.", "A label such as Ga1 counts that element's sites, in the structure's order.", "The formation energy is relative to fcc Ca, hcp Zn and α-Ga."], "structure": {"cell": {"a": 4.155, "c": 11.062}, "sites": [["Ca", "2a", 0, 0, 0], ["Zn", "2a", 0, 0, 0.3892], ["Ga", "2a", 0, 0, 0.61], ["Ga", "4b", 0, 0.5, 0.2528]], "relaxed_in": "r²SCAN", "before_relaxation": {"source": "a calculated one from the Alexandria database", "space_group": "I4mm", "cell": {"a": 4.227, "c": 11.125}, "sites": [["Ca", "2a", 0, 0, 0], ["Zn", "2a", 0, 0, 0.3882], ["Ga", "2a", 0, 0, 0.6092], ["Ga", "4b", 0, 0.5, 0.252]]}}, "values": {"formation_energy_eV_per_atom": -0.424, "energy_above_hull_meV_per_atom": 14, "cohesive_energy_eV_per_atom": 2.84, "band_gap_eV": 0.0, "states_at_fermi_level_per_eV_per_atom": 0.18, "unenhanced_sommerfeld_coefficient_mJ_per_K2_per_mol_of_atoms": 0.43, "density_g_per_cm3": 5.47, "volume_Å3_per_atom": 19.1, "magnetic_order": "none", "dimensions_of_bonding": 3, "is_polar": true, "nearest_neighbours_Å": {"Zn–Ga": 2.44, "Ca–Ga": 3.18}, "neighbours": {"Ca": "12 Ga (4 at 3.18, 4 at 3.43 and 4 at 3.48 Å) and 4 Zn at 3.18 Å", "Zn": "5 Ga (1 at 2.44 and 4 at 2.57 Å) and 4 Ca at 3.18 Å", "Ga1": "1 Zn at 2.44 Å, 4 Ga at 2.61 Å and 4 Ca at 3.18 Å", "Ga2": "2 Zn at 2.57 Å, 6 Ga (2 at 2.61 and 4 at 2.94 Å) and 4 Ca (2 at 3.43 and 2 at 3.48 Å) [distorted cuboctahedron]"}, "lowest_mixture_of_other_formulas": [{"formula": "Ca2ZnGa7", "space_group": "P-4m2", "share_of_atoms": 0.667, "formation_energy_eV_per_atom": -0.428, "structure_is_from": "Alexandria"}, {"formula": "CaZn2Ga2", "space_group": "I4/mmm", "share_of_atoms": 0.333, "formation_energy_eV_per_atom": -0.409, "structure_is_from": "Alexandria"}], "energy_above_that_mixture_meV_per_atom": -2}, "notes_on_the_results": {"notes": ["The crystal lies 14 meV per atom above another structure of this formula, one from Alexandria in space group I-4m2. That structure has a formation energy of −0.438 eV per atom and 19.0 Å³ per atom, and is listed with 5 atoms in its primitive cell. On its own mesh of k-points, that structure's gap is zero in r²SCAN.", "No moments survive from a start with parallel spins."]}, "run_times": {"relaxation_and_ground_state": ["The learned potential PET-MAD, first guess at the structure, which DFT may not use (5 atoms): 16 s on 4 vCPUs (AMD EPYC).", "r²SCAN single point, 4 runs (5 atoms): from 7 s (400 k-points, light settings) to 11 s (864 k-points) on 4 vCPUs (AMD EPYC), summing to 36 s.", "r²SCAN relaxation, 2 runs (5 atoms, 6 steps): 16 s (864 k-points) and 17 s (400 k-points) on 4 vCPUs (AMD EPYC).", "r²SCAN single point with band energies (5 atoms, 512 k-points, bands at 187 k-points): 18 s on 4 vCPUs (AMD EPYC).", "Together these used 6.9 vCPU-minutes."]}}